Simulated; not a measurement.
{"formula": "Ba5Se4S", "space_group": "Immm", "property": "Seebeck coefficient against doping and temperature", "of": {"carriers": "electrons"}, "method": {"name": "Boltzmann equation at a constant relaxation time, on HSE06's bands with spin–orbit coupling, as our own script fitted them to its levels and r²SCAN's", "program": "The DFT code and BoltzTraP2 26.3.1", "known_error": "In our only tests with gaps over 1 eV in r²SCAN, on three oxides and TiCoSb, whose gaps reach 2.2 eV, it fell short of all 14 measured coefficients, typically by a third. Our checks add no k-points between the lines that a note describes, so a value can occasionally be off by several times what they show, above all where many bands cross near an edge, as in a supercell."}, "notes": ["Each mass is that of one parabolic band with as many electrons and the same conductivity or Seebeck coefficient.", "The values without an axis are for grains of all orientations side by side.", "While one sign of carrier conducts, the coefficient depends on how the relaxation time changes with energy, and not on its length. The second set of values has scattering in proportion to the density of states, which in doped crystals missed measurements by more, nearly always falling short, and sometimes had the wrong sign.", "The highest power factor is sought among the dopings of 10¹⁷ to 10²¹ per cm³ that give the coefficient the carriers' own sign, and leave the Fermi level within 0.5 eV of the gap.", "Doping only moves the Fermi level in the static crystal's bands, which is crude at 10²¹ per cm³. Phonon drag and polarons are left out, and whether the crystal can be so doped or so heated isn't calculated.", "The remaining notes are on the crystal's structure and ground state.", "The gap in r²SCAN+rVV10 is typically 20 to 30% too narrow, by our tests."], "structure": {"cell": {"a": 4.64, "b": 6.57, "c": 23.216}, "sites": [["Ba", "2a", 0, 0, 0], ["Ba", "4i", 0, 0, 0.2007], ["Ba", "4i", 0, 0, 0.4036], ["Se", "4j", 0.5, 0, 0.0996], ["Se", "4j", 0.5, 0, 0.3016], ["S", "2d", 0.5, 0, 0.5]], "relaxed_in": "r²SCAN+rVV10", "starting_structure": "a calculated one from the Alexandria database"}, "values": {"net_doping_per_cm3": [1e+18, 1e+19, 1e+20, 1e+21], "seebeck_coefficient_microvolt_per_K": {"300 K": [-493, -297, -122, -32], "600 K": [-584, -387, -198, -62], "900 K": [-638, -440, -248, -88]}, "seebeck_coefficient_with_scattering_by_density_of_states_microvolt_per_K": {"300 K": [-450, -256, -92, -19], "600 K": [-539, -342, -158, -39], "900 K": [-591, -394, -203, -58]}, "seebeck_coefficient_by_axis_microvolt_per_K": {"a": {"300 K": [-496, -300, -124, -31], "600 K": [-585, -387, -198, -61], "900 K": [-637, -439, -246, -88]}, "b": {"300 K": [-495, -299, -123, -32], "600 K": [-584, -386, -197, -62], "900 K": [-637, -439, -246, -89]}, "c": {"300 K": [-488, -292, -118, -34], "600 K": [-583, -386, -200, -63], "900 K": [-640, -443, -251, -88]}}, "conductivity_over_relaxation_time_1e18_per_ohm_m_s": {"300 K": [0.066, 0.66, 6.4, 60], "600 K": [0.064, 0.63, 6.3, 60], "900 K": [0.062, 0.62, 6.2, 59]}, "conductivity_over_relaxation_time_by_axis_1e18_per_ohm_m_s": {"a": {"300 K": [0.067, 0.67, 6.6, 61], "600 K": [0.066, 0.66, 6.5, 61], "900 K": [0.064, 0.64, 6.4, 60]}, "b": {"300 K": [0.069, 0.69, 6.7, 62], "600 K": [0.067, 0.67, 6.6, 62], "900 K": [0.065, 0.65, 6.5, 61]}, "c": {"300 K": [0.062, 0.62, 5.7, 58], "600 K": [0.058, 0.58, 5.7, 58], "900 K": [0.057, 0.57, 5.7, 57]}}, "fermi_level_above_the_conduction_band_bottom_eV": {"300 K": [-0.08, -0.02, 0.07, 0.34], "600 K": [-0.22, -0.1, 0.04, 0.34], "900 K": [-0.38, -0.2, 0.0, 0.33]}, "conductivity_mass_in_electron_masses": {"300 K": [0.43, 0.43, 0.44, 0.47], "600 K": [0.44, 0.44, 0.45, 0.47], "900 K": [0.45, 0.45, 0.46, 0.47]}, "seebeck_mass_in_electron_masses": {"300 K": [1.0, 1.0, 0.99, 1.1], "600 K": [1.0, 1.0, 1.0, 1.0], "900 K": [1.0, 1.0, 1.0, 1.0]}, "highest_power_factor_over_relaxation_time_1e10_W_per_m_K2_s": {"300 K": 9.5, "600 K": 28, "900 K": 51}, "doping_at_that_power_factor_per_cm3": {"300 K": 8e+19, "600 K": 3e+20, "900 K": 5e+20}, "seebeck_coefficient_at_that_power_factor_microvolt_per_K": {"300 K": -137, "600 K": -126, "900 K": -132}, "gap_of_these_bands_eV": 2.7}, "ground_state": {"method": "r²SCAN+rVV10", "program": "dft", "energy_above_hull_meV_per_atom": 4, "magnetic_order": "none"}, "notes_on_the_results": {"notes": ["The bands are r²SCAN's, corrected by a fit to HSE06's own levels at 36 k-points. Near the edges the fit misses a point that is left out of it by about 2 meV, on average.", "The bands have a gap of 2.70 eV, against a gap of 2.25 eV in r²SCAN with spin–orbit coupling.", "Within 0.3 eV of their bottom, the conduction bands have minima at the zone-boundary point k = (0.5, 0, 0.5) (2 valleys), at the zone-boundary point k = (0, 0, 1) (one valley) and at a point near k = (0.44, 0, 0.01) (2 valleys, 0.12 eV higher). Here k is in the reciprocal axes of the conventional cell. Valleys with a barrier of under 15 meV between them count as one. Where two bands cross, the interpolation can make the crossing look like a valley.", "The sums count the calculated bands' states within 1.2 eV of the band edges, with BoltzTraP2's limit on the Fermi function's argument (fd._FD_XMAX) set to 60. For the second set, our script finds the mean squared velocity at each energy in bins of 0.005 meV, on up to eight randomly shifted k-meshes.", "BoltzTraP2 interpolated the bands from 794 k-points that symmetry leaves distinct, and misses further points near the edges by about 1 meV. The crystal's lattice planes lie up to 11.6 Å apart, so each k-point near a band edge was put on a line of 16 across the zone, at right angles to those planes. As a check, the sums were repeated with lines of half as many, and with a Fourier series that is smoother from one line to the next, each time with other random shifts. That changes the given tables of Seebeck coefficients and conductivities by 2% or less, with a coefficient's size taken as at least 86 μV/K and at most 500."]}, "run_times": {"this_property": ["r²SCAN single point, 2 runs (10 atoms): 9 s (25 k-points) and 16 s (120 k-points) on 4 vCPUs (AMD EPYC).", "r²SCAN single point with band energies, 2 runs (10 atoms, 25 k-points): 10 s (bands at 13 k-points) and 20 s (bands at 59 k-points) on 4 vCPUs (AMD EPYC).", "r²SCAN+SOC single point with band energies, 5 runs (10 atoms, 25 k-points): from 16 s (bands at 6 k-points) to 83 s (bands at 118 k-points) on 16 vCPUs (Intel Xeon), summing to 4.8 min.", "r²SCAN+SOC single point with band energies (10 atoms, 25 k-points, bands at 3 k-points): 23 s on 4 vCPUs (Intel Xeon).", "Gaussian-process model of a hybrid's correction to the bands, 3 runs: 2 s each on 4 vCPUs (AMD EPYC), summing to 6 s.", "HSE06+SOC single point with band energies, 2 runs (10 atoms, 15 k-points, light settings): 2.5 min (bands at 12 k-points) and 4.2 min (bands at 18 k-points) on 16 vCPUs (Intel Xeon).", "r²SCAN+SOC single point with band energies, 5 runs (10 atoms, 25 k-points, bands at 103 k-points): 46 s to 1.8 min each on 16 vCPUs (Intel Xeon), summing to 6.1 min.", "BoltzTraP2, band interpolation and Boltzmann transport, 3 runs (10 atoms, 17 bands): from 25 s to 42 s (both of those: 794 irreducible k-points) on 4 vCPUs (AMD EPYC), summing to 96 s.", "BoltzTraP2, band interpolation and search for valleys (10 atoms, 17 bands, 285 irreducible k-points): 6 s on 4 vCPUs (AMD EPYC).", "Together these used 4.9 vCPU-hours."]}}